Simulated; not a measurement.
{"formula": "Ti2MoSn", "space_group": "P4/mmm", "property": "relaxed structure and formation energy", "method": {"name": "r²SCAN", "program": "dft", "known_error": "On alloys and other crystals with few anions or none in our tests, it missed measured formation enthalpies by 0.05 eV per atom and volumes by 1.5% on average. Its competing phases and elements may have used one too. Put on one zero, their energies agreed within 0.13 meV per atom in nine of ten, but about one magnetic run in fifty ended in another state."}, "notes": ["A learned potential took the relaxation's first steps, and DFT finished it. No distortion of lower symmetry was looked for, except any that an order of spins or orbitals brings, so the crystal may be unstable against one.", "The values with spin–orbit coupling rest on a further run, with no atom moved. All the others leave it out.", "The hull is built from a list of measured and predicted phases of these elements, in the same method. Most of those were relaxed by a learned potential and then loosely by DFT, which in a few left the potential's cell as it was.", "In our tests the cohesive energies of 22 transition metals missed by 0.4 eV per atom on average, and a compound carries its elements' errors in proportion.", "The states at the Fermi level are averaged over about 0.1 eV.", "The formation energy is relative to ω-Ti (lower in r²SCAN than its usual form), bcc Mo and grey Sn.", "r²SCAN puts grey tin, the reference for Sn, about 0.1 eV per atom too far below white tin, the metal (against the real difference in Mehl et al., arXiv:2010.07168). So a metal's formation energy can be about 0.1 eV too high for each Sn atom, as our fit to measured intermetallics also finds, with a wide scatter. That changes its energy above the hull only where elemental Sn is a competing phase."], "structure": {"cell": {"a": 3.357, "c": 6.122}, "sites": [["Ti", "2g", 0, 0, 0.2269], ["Mo", "1c", 0.5, 0.5, 0], ["Sn", "1d", 0.5, 0.5, 0.5]], "relaxed_in": "r²SCAN", "before_relaxation": {"source": "a calculated one from the Open Quantum Materials Database", "space_group": "P4/mmm", "cell": {"a": 3.356, "c": 6.136}, "sites": [["Ti", "2g", 0, 0, 0.2261], ["Mo", "1c", 0.5, 0.5, 0], ["Sn", "1d", 0.5, 0.5, 0.5]]}}, "values": {"formation_energy_eV_per_atom": -0.336, "energy_above_hull_meV_per_atom": 36, "cohesive_energy_eV_per_atom": 4.9, "band_gap_eV": 0.0, "states_at_fermi_level_per_eV_per_atom": 0.56, "unenhanced_sommerfeld_coefficient_mJ_per_K2_per_mol_of_atoms": 1.32, "density_g_per_cm3": 7.47, "volume_Å3_per_atom": 17.24, "magnetic_order": "none", "formation_energy_with_spin_orbit_eV_per_atom": -0.336, "band_gap_with_spin_orbit_eV": 0.0, "states_at_fermi_level_with_spin_orbit_per_eV_per_atom": 0.56, "dimensions_of_bonding": 3, "is_polar": false, "nearest_neighbours_Å": {"Ti–Mo": 2.75, "Ti–Sn": 2.9}, "neighbours": {"Ti": "4 Mo at 2.75 Å, 6 Ti (1 at 2.78, 1 at 3.34 and 4 at 3.36 Å) and 4 Sn at 2.90 Å", "Mo": "8 Ti at 2.75 Å, 2 Sn at 3.06 Å and 4 Mo at 3.36 Å", "Sn": "8 Ti at 2.90 Å, 2 Mo at 3.06 Å and 4 Sn at 3.36 Å"}, "lowest_mixture_of_other_formulas": [{"formula": "Ti5Sn3", "space_group": "P6_3/mcm", "share_of_atoms": 0.5, "formation_energy_eV_per_atom": -0.388, "structure_is_from": "the Materials Project"}, {"formula": "TiMo4", "space_group": "R-3m", "share_of_atoms": 0.312, "formation_energy_eV_per_atom": -0.137, "structure_is_from": "OQMD"}, {"formula": "Ti2Sn", "space_group": "P6_3/mmc", "share_of_atoms": 0.188, "formation_energy_eV_per_atom": -0.382, "structure_is_from": "the Materials Project"}], "energy_above_that_mixture_meV_per_atom": -28}, "notes_on_the_results": {"notes": ["The crystal lies 36 meV per atom above another structure of this formula, one built by analogy with a form of Ti₂NbSn, in space group Cmcm. That structure has a formation energy of −0.372 eV per atom and 17.2 Å³ per atom, and is listed with 8 atoms in its primitive cell. On its own mesh of k-points, that structure's gap is zero in r²SCAN.", "The relaxed crystal is itself among the listed phases, one from OQMD.", "No lower state came from starting with parallel or opposed spins."]}, "run_times": {"relaxation_and_ground_state": ["The learned potential PET-MAD, first guess at the structure, which DFT may not use (4 atoms): 11 s on 4 vCPUs (Intel Xeon).", "r²SCAN single point, 11 runs: from 5 s (4 atoms, 512 k-points, light settings) to 16 s (8 atoms, 256 k-points, spin-polarised, light settings) on 4 vCPUs, summing to 96 s.", "r²SCAN relaxation (4 atoms, 512 k-points, 5 steps): 9 s on 4 vCPUs (Intel Xeon 6975P-C).", "r²SCAN relaxation (4 atoms, 3,072 k-points, 5 steps): 10 s on 16 vCPUs (AMD EPYC).", "r²SCAN single point with band energies (4 atoms, 648 k-points, bands at 288 k-points): 17 s on 4 vCPUs (AMD EPYC 7R43).", "r²SCAN single point with density of states (4 atoms, 2,000 k-points): 11 s on 4 vCPUs (Intel Xeon 6975P-C).", "r²SCAN+SOC single point with density of states (4 atoms, 2,000 k-points): 53 s on 4 vCPUs (Intel Xeon Platinum 8488C).", "Together these used 16 vCPU-minutes."]}}